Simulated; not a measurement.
{"formula": "TaWMo2", "space_group": "Imm2", "property": "orbital make-up of the electronic states", "method": {"name": "r²SCAN, with Löwdin's projections of the states", "program": "our DFT code", "known_error": "In our tests on 61 crystals, our DFT code and VASP agreed within 0.05 eV on a centre and 1 point on a share nine times in ten, but another choice of orbitals often changes a share by 10 to 60% of itself, and typically moves a centre by 0.1 eV, or by 0.3 for an early metal's d and 0.7 for a metal's p."}, "notes": ["Our DFT code projects the states on free atoms' orbitals, made orthogonal by Löwdin's method, and our own script averages over energy, so counts and shares are approximate.", "A shell's centre is the mean energy of the middle 80% of its filled states, over all its element's atoms, and its marks are the means around their 10% and 90% points. Its count includes its share of the bonds, so a formally empty shell has one too.", "Energies are from the Fermi level, and states are counted down to −17 eV. A shell may have gaps between its marks, so its centre is a mean and needn't be a level. Weight in a distant band can pull a mark far out, and the centre too.", "Densities of states are of both spins, and are converged to about 5%, except beside narrow peaks and in dips. Those at the Fermi level are averaged over about 0.1 eV, so beside a steep edge they take in its tail.", "The rest of the states lies in shells that aren't named, such as most elements' outer s, or in no orbital, as between the atoms. Most metals' empty p shells aren't projected on, so their neighbours' counts and shares take in part of that weight.", "These states are calculated without spin–orbit coupling, which would split Ta 5d and W 5d."], "caution": "The crystal's structure or ground state is in some doubt; see the notes after the results.", "structure": {"cell": {"a": 3.186, "b": 4.498, "c": 9.04}, "sites": [["Ta", "2a", 0, 0, 0], ["W", "2b", 0, 0.5, 0.2447], ["Mo", "2a", 0, 0, 0.4986], ["Mo", "2b", 0, 0.5, 0.7526]], "relaxed_in": "r²SCAN", "starting_structure": "a calculated one from the Alexandria database"}, "values": {"filled_shells": {"Ta 5d": {"electrons_per_atom": 3.9, "centre_eV": -2.53, "lower_mark_eV": -4.6, "upper_mark_eV": -0.8}, "W 5d": {"electrons_per_atom": 4.9, "centre_eV": -2.67, "lower_mark_eV": -4.5, "upper_mark_eV": -1.0}, "Mo 4d": {"electrons_per_atom": 5.2, "centre_eV": -2.6, "lower_mark_eV": -4.6, "upper_mark_eV": -1.0}}, "states_at_the_fermi_level_per_eV_per_atom": 0.39, "mean_states_per_eV_per_atom_in_ranges_from_the_fermi_level": {"−1.5 to 0 eV": 0.89, "−0.3 to 0 eV": 0.42, "0 to 0.3 eV": 0.42, "0 to 1.5 eV": 0.57}, "shares_at_the_fermi_level_percent": {"Mo 4d": 40, "W 5d": 20, "Ta 5d": 19, "the rest": 21}, "states_at_the_fermi_level_per_eV_per_atom_of_its_element": {"Ta 5d": 0.3, "W 5d": 0.32, "Mo 4d": 0.32}}, "ground_state": {"method": "r²SCAN", "program": "our DFT code", "energy_above_hull_meV_per_atom": 17, "magnetic_order": "none"}, "notes_on_the_results": {"notes": ["Within 1.5 eV of the Fermi level the density of states, per eV and atom and averaged over about 0.1 eV, is highest (1.66) at −1.45 eV. Within 1.5 eV of the Fermi level it is lowest (0.38) at −0.05 eV.", "The remaining notes are on the crystal's structure and ground state.", "Another structure of this formula, one from OQMD in space group Fm-3m, lies 14 meV per atom below the crystal."]}, "run_times": {"this_property": ["Our DFT code, r²SCAN single point with density of states (4 atoms, 12×12×12 k-mesh, 22×22×22 k-mesh for the density of states): 46 s on 16 vCPUs (Intel Xeon)."]}}